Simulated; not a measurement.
{"formula": "LiSrPuCl6", "space_group": "P-31c", "property": "magnetic ground state among collinear orders", "method": {"name": "r²SCAN+U (U = 1 eV on Pu)", "program": "dft", "known_error": "Our tests don't give its error for the magnetic order of a compound of Np or Pu, and it can choose the wrong order, or give one to a crystal that really has none."}, "notes": ["The moments are spins alone, and a site's is that within a sphere whose radius is about 0.4 of its atom's shortest bond.", "The values with spin–orbit coupling rest on a further run, with no atom moved and the spins started along c. All the others leave it out. A small change in an actinide's spin doesn't show that the coupling matters little.", "The moments on plutonium are the spins alone, without the orbital moment, which opposes the spin and is usually as large or larger. The real moments on plutonium, and their order, may be quite different, or they may vanish. With five 5f electrons plutonium's real moment is about 1 μB at most, and with six it is zero, so a larger spin here doesn't mean a larger real moment.", "This is the lowest state found from ten collinear starts.", "With spin–orbit coupling a gap in r²SCAN+U is usually too narrow, so it needn't be nearer the real one than the gap without."], "caution": "Some of these results are doubtful; see the notes after them.", "values": {"magnetic_order": "ferromagnetic", "kind_of_order_is_decided_in_this_method": false, "net_moment_μB_per_formula_unit": 5.0, "magnetisation_T": 0.23, "site_moments_μB": {"Pu": 4.72}, "with_spin_orbit": {"sizes_of_spin_moments_μB": {"Pu": 4.56}, "net_spin_moment_μB_per_formula_unit": 4.86}, "without_it_on_the_same_k_points": {"sizes_of_spin_moments_μB": {"Pu": 4.72}, "net_spin_moment_μB_per_formula_unit": 5.0}}, "structure": {"cell": {"a": 6.805, "c": 12.642}, "sites": [["Li", "2c", "1/3", "2/3", 0.25], ["Sr", "2b", 0, 0, 0], ["Pu", "2d", "2/3", "1/3", 0.25], ["Cl", "12i", 0.0156, 0.3586, 0.1323]], "relaxed_in": "r²SCAN+U (U = 1 eV on Pu)", "starting_structure": "a calculated one from the Alexandria database"}, "ground_state": {"method": "r²SCAN+U", "program": "dft", "energy_above_hull_meV_per_atom": 36}, "notes_on_the_results": {"notes": ["The lowest orders that were compared lie within 1 meV per magnetic atom of each other, so in this method the crystal would order only below about 10 K, if at all, unless other pairs of spins couple more strongly.", "The magnetic order is undecided, since the lowest states are too close to rank with confidence. One of them has opposed spins and no net moment, and the values are for another.", "An order of the f orbitals strains the crystal by up to 0.5% and shifts atoms by up to 0.01 Å, which is averaged out in the structure that is given. Before that averaging, Pu has 6 Cl (4 at 2.73 and 2 at 2.75 Å).", "The electrons with a U may settle in several states, and this is the lowest that a search found in this cell. The orbitals with a U have less symmetry than the starting structure, and the atoms were free to follow. A run that starts from free atoms' orbitals, with high parallel spins, ends instead in a metal. That lies 57 meV per atom above the lowest state that a search of the orbitals finds, with both on a starting guess that a learned potential had relaxed and DFT hadn't."]}}